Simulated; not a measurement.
{"formula": "Ba2LaAlSe5", "space_group": "Cmc2_1", "property": "surface energy and band edges", "of": {"face": "(0 2 1)", "terminations": ["Se, with Ba2Se at 1.00 Å beneath it as cut", "Se, with Se at 0.41 Å and Ba at 1.27 Å beneath it as cut"]}, "method": {"name": "r²SCAN+rVV10 on a slab", "program": "dft"}, "notes": ["The cut breaks 14.2 Ba–Se (3.23 to 3.82 Å) bonds per nm², for the two new faces together.", "The slab's two sides differ, so its energy and stress are their means, and any pair of numbers is in the order of the terminations.", "The slab is bare and stoichiometric. A learned potential (PET-OMat) chose its cut.", "The remaining notes are on the crystal's structure and ground state.", "The gap in r²SCAN+rVV10 is typically 20 to 30% too narrow, by our tests."], "caution": "Some of these results are doubtful; see the notes after them.", "structure": {"cell": {"a": 4.285, "b": 18.887, "c": 13.505}, "sites": [["Ba", "4a", 0, 0.117, 0], ["Ba", "4a", 0, 0.1254, 0.3498], ["La", "4a", 0, 0.1996, 0.654], ["Al", "4a", 0, 0.4462, 0.2682], ["Se", "4a", 0, 0.0327, 0.6739], ["Se", "4a", 0, 0.2972, 0.0055], ["Se", "4a", 0, 0.3218, 0.3133], ["Se", "4a", 0, 0.3515, 0.6737], ["Se", "4a", 0, 0.4953, 0.9201]], "relaxed_in": "r²SCAN+rVV10", "starting_structure": "a calculated one from the Alexandria database", "slab": {"atoms": 54, "thickness_A": 23.2, "surface_cell": {"a": 4.29, "b": 16.62, "gamma": 82.6}}}, "values": {"mean_surface_energy_J_per_m2": null, "ionisation_energy_eV": null, "electron_affinity_eV": null}, "ground_state": {"method": "r²SCAN+rVV10", "program": "dft", "energy_above_hull_meV_per_atom": 26, "magnetic_order": "none"}, "notes_on_the_results": {"notes": ["As cut, the slab has an electric field inside, from a polar cut or from charge that passes between its sides, and it wasn't relaxed. Another termination of this face needn't have one. Such a field tilts a slab's levels, and makes its energy depend on its thickness. So its figures are unreliable, and none is given as a value."], "on_the_method": {"known_error": "None applies, since it gives no value."}}, "run_times": {"this_property": ["The learned potential PET-OMat, first guess at the structure, which DFT may not use (18 atoms): 9 s on 4 vCPUs (Intel Xeon).", "The learned potential PET-OMat, screening and relaxations of candidate slabs, 4 runs (at most 128 atoms): from 48 s (1 face) to 3.8 min (13 faces) on 16 vCPUs (Intel Xeon), summing to 8.1 min.", "r²SCAN+rVV10 relaxation in a fixed cell, 6 runs (cell with vacuum): from 49 s (54 atoms, 8 k-points, 4 steps) to 2.7 min (144 atoms, 2 k-points, 12 steps) on 16 vCPUs, summing to 11 min.", "r²SCAN+rVV10 single point, 19 runs: from 24 s (36 atoms, 10 k-points, cell with vacuum) to 19 min (72 atoms, 42 k-points, cell with vacuum) on 16 vCPUs, summing to 56 min.", "r²SCAN+rVV10 single point, 6 runs: from 33 s (36 atoms, 3 k-points, cell with vacuum) to 66 s (18 atoms, 48 k-points) on 4 vCPUs (Intel Xeon), summing to 5.2 min.", "r²SCAN+rVV10 single point with band energies, 3 runs (cell with vacuum): from 2.3 min (54 atoms, 10 k-points, bands at 21 k-points) to 22 min (144 atoms, 4 k-points, bands at 9 k-points) on 16 vCPUs (Intel Xeon), summing to 28 min.", "r²SCAN+rVV10 single point with band energies, 2 runs (18 atoms, 20 k-points, bands at 1 k-point): 32 to 35 s each on 4 vCPUs (Intel Xeon).", "HSE06 single point (18 atoms, 20 k-points): 25 s on 32 vCPUs (Intel Xeon).", "HSE06 single point, 3 runs (cell with vacuum): from 64 s (36 atoms, 3 k-points) to 4.3 min (90 atoms, 1 k-point) on 16 vCPUs (Intel Xeon), summing to 7.5 min.", "Together these used 30 vCPU-hours.", "These runs were for 7 cuts of its faces together."]}}